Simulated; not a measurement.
{"formula": "NaErO2", "space_group": "C2/c", "property": "band gap", "method": {"name": "HSE06, without phonons or spin–orbit coupling", "program": "our DFT code"}, "notes": ["Real 4f levels can lie within the gap, and absorb light below it.", "The remaining notes are on the crystal's structure and ground state.", "Er is calculated as trivalent, with its 4f electrons held in the core, so their moment and levels are left out. Its PAW file is pslibrary's, regenerated with an added f projector that was set by agreement with VASP."], "structure": {"cell": {"a": 6.565, "b": 13.037, "c": 5.847, "beta": 122.92}, "sites": [["Na", "4e", 0, 0.0557, 0.25], ["Na", "4e", 0, 0.8198, 0.25], ["Er", "4e", 0, 0.3067, 0.25], ["Er", "4e", 0, 0.5672, 0.25], ["O", "8f", 0.2056, 0.4365, 0.2082], ["O", "8f", 0.2296, 0.3119, 0.7099]], "relaxed_in": "r²SCAN", "starting_structure": "a measured one from the Crystallography Open Database"}, "values": {"band_gap_eV": 5.87, "gap_type": "direct", "valence_top_at": "Γ", "conduction_bottom_at": "Γ", "least_direct_gap_eV": 5.87}, "ground_state": {"method": "r²SCAN", "program": "our DFT code", "energy_above_hull_meV_per_atom": 0, "band_gap_eV": 4.98, "magnetic_order_without_4f_moments": "none"}, "notes_on_the_results": {"on_the_method": {"known_error": "In our tests on crystals other than halides to which it gave 4 to 6 eV, HSE06 missed 14 measured band gaps by 0.4 eV on average, nearly always too narrow, and 28 edges of absorption by as much, either way."}}, "run_times": {"this_property": ["Our DFT code, HSE06 single point with band energies (16 atoms, 36 k-points, bands at 4 k-points): 79 s on 16 vCPUs (AMD EPYC)."]}}